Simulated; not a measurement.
{"formula": "Sr2MgZn3Sn4", "space_group": "P-4m2", "property": "orbital make-up of the electronic states", "method": {"name": "r²SCAN, with Löwdin's projections of the states", "program": "our DFT code", "known_error": "In our tests on 61 crystals, our DFT code and VASP agreed within 0.05 eV on a centre and 1 point on a share nine times in ten, but another choice of orbitals often changes a share by 10 to 60% of itself, and typically moves a centre by 0.1 eV, or by 0.3 for an early metal's d and 0.7 for a metal's p."}, "notes": ["Our DFT code projects the states on free atoms' orbitals, made orthogonal by Löwdin's method, and our own script averages over energy, so counts and shares are approximate.", "A shell's centre is the mean energy of the middle 80% of its filled states, over all its element's atoms, and its marks are the means around their 10% and 90% points. Its count includes its share of the bonds, so a formally empty shell has one too.", "In our tests against measurement (in arXiv:1505.05245 and arXiv:2007.11150), r²SCAN put the d states of Zn and Cd 1.6 to 3.2 eV too high.", "Energies are from the Fermi level, and states are counted down to −17 eV. A shell may have gaps between its marks, so its centre is a mean and needn't be a level. Weight in a distant band can pull a mark far out, and the centre too.", "Densities of states are of both spins, and are converged to about 5%, except beside narrow peaks and in dips. Those at the Fermi level are averaged over about 0.1 eV, so beside a steep edge they take in its tail.", "The rest of the states lies in shells that aren't named, such as most elements' outer s, or in no orbital, as between the atoms. Most metals' empty p shells aren't projected on, so their neighbours' counts and shares take in part of that weight.", "The empty d shell of Sr is projected on for the shares, and not for the counts.", "The d shell of Sr is wide enough to take in part of the neighbours' states, so its weight at the Fermi level can be too high.", "These states are calculated without spin–orbit coupling, which would split Sn 5p."], "structure": {"cell": {"a": 4.658, "c": 11.586}, "sites": [["Sr", "2g", 0, 0.5, 0.255], ["Mg", "1a", 0, 0, 0], ["Zn", "1b", 0.5, 0.5, 0], ["Zn", "2g", 0, 0.5, 0.6339], ["Sn", "1c", 0.5, 0.5, 0.5], ["Sn", "1d", 0, 0, 0.5], ["Sn", "2g", 0, 0.5, 0.8597]], "relaxed_in": "r²SCAN", "starting_structure": "a calculated one from the Alexandria database"}, "values": {"filled_shells": {"Zn 3d": {"electrons_per_atom": 10.0, "centre_eV": -7.85, "lower_mark_eV": -8.2, "upper_mark_eV": -7.5}, "Sn 5s": {"electrons_per_atom": 1.7, "centre_eV": -7.57, "lower_mark_eV": -9.7, "upper_mark_eV": -3.2}, "Sn 5p": {"electrons_per_atom": 3.8, "centre_eV": -2.67, "lower_mark_eV": -6.1, "upper_mark_eV": -0.8}}, "states_at_the_fermi_level_per_eV_per_atom": 0.22, "mean_states_per_eV_per_atom_in_ranges_from_the_fermi_level": {"−1.5 to 0 eV": 0.32, "−0.3 to 0 eV": 0.15, "0 to 0.3 eV": 0.17, "0 to 1.5 eV": 0.33}, "shares_at_the_fermi_level_percent": {"Sn 5p": 64, "Sr 4d": 15, "Sn 5s": 7, "Zn 3d": 1, "the rest": 13}, "states_at_the_fermi_level_per_eV_per_atom_of_its_element": {"Sr 4d": 0.17, "Zn 3d": 0.008, "Sn 5s": 0.041, "Sn 5p": 0.35}}, "ground_state": {"method": "r²SCAN", "program": "our DFT code", "energy_above_hull_meV_per_atom": 7, "magnetic_order": "none"}, "notes_on_the_results": {"notes": ["Within 1.5 eV of the Fermi level the density of states, per eV and atom and averaged over about 0.1 eV, is highest (0.55) at +1.20 eV. Within 1.5 eV of the Fermi level it is lowest (0.14) at −0.20 eV."]}, "run_times": {"this_property": ["Our DFT code, r²SCAN single point with density of states, 2 runs (10 atoms, 192 k-points, 1,176-point k-mesh for the density of states): 35 to 38 s each on 16 vCPUs (AMD EPYC).", "Of these, the runs added for the analysis of the shells (methods run: r²SCAN) used 10 vCPU-minutes.", "Of these, the runs added for the analysis of the Fermi level (methods run: r²SCAN) used 9.3 vCPU-minutes.", "A calculation may also rest on runs that weren't added for it."]}}